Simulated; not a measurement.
{"formula": "ScBC", "space_group": "P6_3/mmc", "property": "optical response and colour of a metal", "method": {"name": "r²SCAN", "program": "dft", "known_error": "In our tests on 21 metals, its reflectance near 633 nm missed the measured one by 4 percentage points in the median, but by 19 to 28 in copper, TiN and AuAl₂, and in an earlier test by 38 in VN."}, "notes": ["The spectrum is that of independent particles, without local fields or spin–orbit coupling. The free electrons' damping isn't calculated, but taken as 0.1 eV. The transitions between bands are smeared by 0.1 eV, and their lifetimes, which would smooth peaks and dips, are left out.", "A reflectance is a flat surface's at normal incidence, and the colour is that of its mirror reflection in daylight. They and ε are means over polarisations. The film is free-standing and has that mean ε, and the sunlight is AM1.5G. The sphere is far smaller than the wavelength, and a value for a range is a mean over photon energy.", "The lowest plasmon is taken as the first energy at which ε₁ rises through zero with an ε₂ under 2, or under 5 if that zero is sharp. The strongest peak of energy loss can lie far higher. Over 8 eV ε₁ often grazes zero, so the plasmon can be many eV wide, and another zero could have counted. Its energy hasn't been tested against measurement."], "structure": {"cell": {"a": 2.91, "c": 7.309}, "sites": [["Sc", "2a", 0, 0, 0], ["B", "2c", "1/3", "2/3", 0.25], ["C", "2d", "1/3", "2/3", 0.75]], "relaxed_in": "r²SCAN", "starting_structure": "a calculated one from the Materials Project"}, "values": {"unscreened_plasma_energy_of_free_electrons_eV": 4.7, "polarisation_of_plasmon_and_onset": "none, as they are those of the mean ε", "lowest_plasmon_eV": 21.43, "interband_onset_eV": null, "reflectance_percent": {"450 nm": 52, "550 nm": 53, "633 nm": 55, "650 nm": 55}, "permittivity_at_633_nm": {"ε1": -1.8, "ε2": 19}, "interband_ε2": {"0.5 eV": 37, "0.75 eV": 36, "1 eV": 31, "1.25 eV": 25, "1.5 eV": 22, "2 eV": 18, "3 eV": 13, "5 eV": 5.0}, "plasmonic_quality_−ε1/ε2_at_633_nm": 0.1, "colour_CIELAB": {"L*": 78, "a*": 1, "b*": 1, "C*": 1}, "sunlight_absorbed_by_an_opaque_piece_percent": 41, "daylight_through_a_10_nm_film_percent": 26, "width_of_hyperbolic_range_eV": 0.0, "absorption_of_a_small_sphere_in_water_um2_per_um3": {"400 to 700 nm": 17, "700 to 1350 nm": 5.9}, "mean_interband_ε2_from_800_to_2500_nm": 30}, "ground_state": {"method": "r²SCAN", "program": "dft", "energy_above_hull_meV_per_atom": 45, "magnetic_order": "none"}, "notes_on_the_results": {"notes": ["The mean ε₁ first rises through zero at 4.10 eV, but with an ε₂ of 4.7 that is too damped to count as a plasmon. With such a loss a zero counts only if its width is under a fifth of its energy, and this one's width is more than that energy. The lowest zero that is sharp, or has little loss, is the plasmon at 21.43 eV.", "Up to 8 eV, the mean ε₂ of the transitions between bands has a local peak of 7.1 at 6.7 eV. It is already over 1 at 0.3 eV, the lowest energy that is looked at, so no onset is given. A clear window, in which it stays under 1 just above the plasmon, is looked for only where the plasmon lies under 5 eV.", "At 633 nm, by axis, ε is −3.2 + 18i across c and 0.93 + 19i along c. Depending on the polarisation, it reflects 56% across c and 52% along c, a contrast of 4 points.", "Between 0.5 and 5 eV, a small sphere of it in water absorbs with its most prominent peak at 3.78 eV, where its cross-section for each volume is 65 μm² per μm³ and ε is −2.9 + 5.5i for the polarisation that absorbs most. The sphere's plasmon needs ε₁ near −3.5 and a small ε₂.", "From 1.45 eV to 2.80 eV, ε₁ is negative for one polarisation and positive for another, and that is the widest of several such stretches. But to count as hyperbolic it has to be larger in size than ε₂ in both, and no such range is 0.05 eV wide. Within that stretch it comes nearest at 1.72 eV, where ε is −3.5 + 21i across c and 1.3 + 20i along c."]}, "run_times": {"this_property": ["r²SCAN single point with independent-particle optics (6 atoms, 1,350 k-points, 50 bands, k·p interpolation between the k-points): 35 s on 4 vCPUs (AMD EPYC)."]}}